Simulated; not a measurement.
{"formula": "NaBH4", "space_group": "P4_2/nmc", "property": "relaxed structure and ground state", "method": {"name": "optB88-vdW", "program": "VASP 6.6.1", "in_general": "The crystal is relaxed with density functional theory in VASP, a plane-wave PAW code, using optB88-vdW, a nonlocal van der Waals functional, with spin. DFT starts from a learned potential's guess (PET-MAD or PET-OMat) where that lies near the starting structure, and from the starting structure too where the guess goes far. A few collinear magnetic orders are tried wherever a moment survives, and the relaxation keeps the starting symmetry unless such an order lowers it. All this is at 0 K, for perfectly ordered crystals, without zero-point energy, spin–orbit coupling or a Hubbard U. VASP gives the energies, forces and stresses, and our own optimiser moves the atoms and the cell, with the stress corrected for the finite cutoff.", "caveats": ["At room temperature it is cubic, with its BH₄ ions oriented at random. This is the ordered tetragonal form that it takes when cold."]}, "structure": {"origin_choice": 2, "cell": {"a": 4.295, "c": 5.807}, "sites": [["Na", "2a", 0.75, 0.25, 0.75], ["B", "2b", 0.75, 0.25, 0.25], ["H", "8g", 0.25, 0.5166, 0.6292]], "relaxed_in": "optB88-vdW", "starting_structure": "a calculated one from the Materials Project", "before_relaxation": {"space_group": "P4_2/nmc", "origin_choice": 2, "cell": {"a": 4.276, "c": 5.799}, "sites": [["Na", "2a", 0.75, 0.25, 0.75], ["B", "2b", 0.75, 0.25, 0.25], ["H", "8g", 0.25, 0.5168, 0.6293]]}}, "values": {"volume_Å3_per_atom": 8.93, "density_g_per_cm3": 1.17, "formation_energy_eV_per_atom": -0.387, "band_gap_eV": 6.41, "least_direct_gap_eV": 6.46, "magnetic_order": "none"}, "notes_on_the_results": {"notes": ["Relaxed NaBH₄: space group P4_2/nmc, 12 atoms in the primitive cell, 8.93 Å³ per atom, 1.17 g/cm³", "Neighbours: Na has 12 H (4 at 2.42 and 8 at 2.53 Å). B has 4 H at 1.22 Å. H has 1 B at 1.22 Å and 3 Na (1 at 2.42 and 2 at 2.53 Å).", "Formation energy: −0.387 eV per atom, from bcc Na (space group Im-3m), α-rhombohedral B (space group R-3m) and H₂ molecules.", "Magnetism: no moments survive from a start with parallel spins.", "Band gap (optB88-vdW): 6.41 eV, indirect, from Γ to a point near k = (0, 0, 0.22). At their nearest, the two edges' k-points lie 0.24 Å⁻¹ apart. The least direct gap is 6.46 eV, at a point near k = (0, 0, 0.2). Here k is in the reciprocal axes of the conventional cell."]}, "run_times": {"this_calculation": ["VASP, optB88-vdW single point (12 atoms, 75 k-points, spin-polarised, light settings): 22 s on 16 vCPUs (Intel Xeon).", "The learned potential PET-OMat, finite-difference Hessian to precondition DFT's relaxation, 2 runs (12 atoms): 11 to 13 s each on 4 vCPUs (AMD EPYC).", "VASP, optB88-vdW relaxation, 2 runs (12 atoms, 3 steps): 35 s (75 k-points) and 64 s (245 k-points) on 16 vCPUs.", "VASP, optB88-vdW single point with band energies (12 atoms, 96 k-points, bands at 95 k-points): 47 s on 16 vCPUs (Intel Xeon).", "Together these used 46 vCPU-minutes."]}}